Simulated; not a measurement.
{"formula": "Mo2Ni9Zn", "space_group": "P4/mmm", "property": "vacancy", "of": {"defect": "Mo vacancy", "charge": 0}, "method": {"name": "r²SCAN supercell, relaxed in a fixed cell", "program": "dft", "known_error": "In 25 pure metals the vacancy's energy was 0.3 eV from the measured one on average and up to 1.1 eV off; no alloy or metallic compound was checked, and of magnetic compounds only two oxides, whose O vacancies were 0.3 and 0.9 eV too high."}, "notes": ["It is in a ferromagnetic supercell of 96 atoms that repeats every 10.1 Å.", "In the compound the chemical potential of Mo is at most its element's, and wherever it is lower, the vacancy costs less by as much."], "caution": "The crystal's structure or ground state is in some doubt; see the notes after the results.", "values": {"formation_energy_with_its_atom_put_in_its_element_eV": 0.1, "the_same_with_no_atom_moved_eV": 0.26, "element_as": "bcc Mo (space group Im-3m)", "change_of_net_moment_muB": null}, "structure": {"cell": {"a": 3.573, "c": 10.723}, "sites": [["Mo", "2g", 0, 0, 0.3266], ["Ni", "1c", 0.5, 0.5, 0], ["Ni", "2e", 0, 0.5, 0.5], ["Ni", "2h", 0.5, 0.5, 0.3326], ["Ni", "4i", 0, 0.5, 0.1655], ["Zn", "1a", 0, 0, 0]], "relaxed_in": "r²SCAN", "starting_structure": "a calculated one from the Alexandria database"}, "ground_state": {"method": "r²SCAN", "program": "dft", "energy_above_hull_meV_per_atom": 68, "magnetic_order": "ferromagnetic", "kind_of_order_is_decided_in_this_method": false}, "notes_on_the_results": {"notes": ["Relaxing moves the nearest atoms: 12 Ni by 0.03 Å inwards on average.", "A learned potential (PET-OMat) gave DFT its first guess, and found no other low minimum by pushing the atoms around this vacancy.", "The net moment changed by −7.8 μB, which is so much that the whole supercell's magnetisation has probably changed. So it isn't given as the vacancy's own, and the energy includes any such change.", "The remaining notes are on the crystal's structure and ground state.", "The magnetic order is undecided, since the lowest states are too close to rank with confidence. DFT often gives a metal weak moments that the real one lacks, so this one's may not be real."]}, "run_times": {"this_property": ["The learned potential PET-OMat, relaxations of a supercell with a vacancy (95 atoms, 1 defect position): 45 s on 16 vCPUs (AMD EPYC).", "r²SCAN relaxation in a fixed cell, 3 runs (3×3×3 k-mesh, spin-polarised, 4 steps): from 4.0 min to 5.7 min (both of those: 95 atoms) on 16 vCPUs (Intel Xeon), summing to 14 min.", "r²SCAN single point, 3 runs (spin-polarised): from 32 s (12 atoms, 1,024 k-points) to 5.3 min (95 atoms, 128 k-points) on 16 vCPUs, summing to 8.0 min.", "r²SCAN single point (12 atoms, 216 k-points, spin-polarised): 32 s on 4 vCPUs (Intel Xeon).", "Together these used 6.1 vCPU-hours.", "Its runs, timed or not, include those on the perfect crystal, but not any shared ones behind its element's energy."]}}